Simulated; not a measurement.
{"formula": "CdGa2Se4", "space_group": "I-4", "property": "electric field gradients and quadrupole couplings", "method": {"name": "r²SCAN+rVV10", "program": "dft", "known_error": "In our tests on 74 crystals, 83 quadrupole couplings of various elements lay typically 10% from the measured ones, and within 25% four times in five, though small ones can be far off."}, "notes": ["The gradients are for atoms at rest. Vzz is the tensor's principal value of largest size. A coupling is the size of eQVzz/h, for the isotope's tabulated quadrupole moment Q (Stone, IAEA, INDC(NDS)-0833, 2021). A site's number counts its element's sites in the structure's order.", "The remaining notes are on the crystal's structure and ground state.", "The gap in r²SCAN+rVV10 is typically 20 to 30% too narrow, by our tests."], "caution": "The crystal's structure or ground state is in some doubt; see the notes after the results.", "structure": {"cell": {"a": 5.764, "c": 10.745}, "sites": [["Cd", "2a", 0, 0, 0], ["Ga", "2b", 0, 0, 0.5], ["Ga", "2c", 0, 0.5, 0.25], ["Se", "8g", 0.2399, 0.2251, 0.3611]], "relaxed_in": "r²SCAN+rVV10", "starting_structure": "a measured one from the Crystallography Open Database"}, "values": {"sites": {"Cd": {"Vzz_1e21_V_per_m2": 2.47, "asymmetry": 0.0}, "Ga1": {"Vzz_1e21_V_per_m2": -0.96, "asymmetry": 0.0, "Vzz_axis": "along c", "isotope": "69Ga", "quadrupole_coupling_size_MHz": 3.99, "highest_NQR_line_MHz": 1.99}, "Ga2": {"Vzz_1e21_V_per_m2": 1.47, "asymmetry": 0.0, "Vzz_axis": "along c", "isotope": "69Ga", "quadrupole_coupling_size_MHz": 6.09, "highest_NQR_line_MHz": 3.04}, "Se": {"Vzz_1e21_V_per_m2": -17.3, "asymmetry": 0.72}}}, "ground_state": {"method": "r²SCAN+rVV10", "program": "dft", "energy_above_hull_meV_per_atom": 0, "magnetic_order": "none"}, "notes_on_the_results": {"notes": ["By Löwdin's projections, Ga1's p orbital along the axis of Vzz holds 0.58 electrons, and the two across it 0.59 each on average; Ga2's p orbital along the axis of Vzz holds 0.59 electrons, and the two across it 0.59 each on average. These counts move charge from anions to cations, so they compare only between sites with like neighbours, and to about 0.03 electron. In our tests an imbalance of under 0.2 electron followed the gradient poorly.", "The remaining notes are on the crystal's structure and ground state.", "Only estimates put some other structures of this formula higher, so one may still be lower. They rest partly on a stored DFT result in the DFT code's r²SCAN+D4, shifted by a fit to the scale of the DFT code's r²SCAN+rVV10, and partly on a structure that a learned potential relaxed, and DFT didn't."]}, "run_times": {"this_property": ["r²SCAN+rVV10 single point with electric field gradients (7 atoms, 245 k-points): 23 s on 4 vCPUs (AMD EPYC).", "r²SCAN+rVV10 single point (7 atoms, 245 k-points): 26 s on 4 vCPUs (AMD EPYC).", "Together these used 3.3 vCPU-minutes."]}}